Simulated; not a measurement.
{"formula": "Ni15Zn4Sb", "space_group": "P4/mmm", "property": "relaxed structure and formation energy", "method": {"name": "r²SCAN", "program": "dft", "known_error": "On magnetic metals in our tests, it missed measured formation enthalpies by 0.08 eV per atom and volumes by 2% on average. Its competing phases and elements may have used any of our builds. Put on one zero, their energies agreed within 0.13 meV per atom in nine of ten, but about one magnetic run in fifty ended in another state."}, "notes": ["A learned potential took the relaxation's first steps, and DFT finished it. No distortion of lower symmetry was looked for, except any that an order of spins or orbitals brings, so the crystal may be unstable against one.", "The values with spin–orbit coupling rest on a further run, with no atom moved and the spins started along c. All the others leave it out.", "The hull is built from a list of measured and predicted phases of these elements, in the same method. Most of those were relaxed by a learned potential and then loosely by DFT, which in a few left the potential's cell as it was.", "In our tests the cohesive energies of 22 transition metals missed by 0.4 eV per atom on average, and a compound carries its elements' errors in proportion.", "The states at the Fermi level are averaged over about 0.1 eV.", "A label such as Ni1 counts that element's sites, in the structure's order.", "The formation energy is relative to ferromagnetic fcc Ni, hcp Zn and rhombohedral Sb.", "Our list of phases has no other structure of this formula, so none was compared.", "r²SCAN can give a metal moments that are too large, or that the real one lacks, and can choose the wrong order."], "caution": "Some of these results are doubtful; see the notes after them.", "structure": {"cell": {"a": 3.586, "c": 17.628}, "sites": [["Ni", "1a", 0, 0, 0], ["Ni", "2e", 0, 0.5, 0.5], ["Ni", "2g", 0, 0, 0.2051], ["Ni", "2g", 0, 0, 0.402], ["Ni", "4i", 0, 0.5, 0.1074], ["Ni", "4i", 0, 0.5, 0.3039], ["Zn", "2h", 0.5, 0.5, 0.2064], ["Zn", "2h", 0.5, 0.5, 0.4019], ["Sb", "1c", 0.5, 0.5, 0]], "relaxed_in": "r²SCAN", "before_relaxation": {"source": "a calculated one from the Alexandria database", "space_group": "P4/mmm", "cell": {"a": 3.621, "c": 17.865}, "sites": [["Ni", "1a", 0, 0, 0], ["Ni", "2e", 0, 0.5, 0.5], ["Ni", "2g", 0, 0, 0.2047], ["Ni", "2g", 0, 0, 0.4017], ["Ni", "4i", 0, 0.5, 0.1067], ["Ni", "4i", 0, 0.5, 0.3037], ["Zn", "2h", 0.5, 0.5, 0.2059], ["Zn", "2h", 0.5, 0.5, 0.4018], ["Sb", "1c", 0.5, 0.5, 0]]}}, "values": {"formation_energy_eV_per_atom": -0.104, "energy_above_hull_meV_per_atom": 23, "cohesive_energy_eV_per_atom": 4.02, "band_gap_eV": 0.0, "states_at_fermi_level_per_eV_per_atom": 0.59, "unenhanced_sommerfeld_coefficient_mJ_per_K2_per_mol_of_atoms": 1.38, "density_g_per_cm3": 9.26, "volume_Å3_per_atom": 11.33, "magnetic_order": "antiferromagnetic", "kind_of_order_is_decided_in_this_method": false, "net_moment_μB_per_formula_unit": 0.0, "formation_energy_with_spin_orbit_eV_per_atom": -0.104, "band_gap_with_spin_orbit_eV": 0.0, "states_at_fermi_level_with_spin_orbit_per_eV_per_atom": 0.59, "dimensions_of_bonding": 3, "is_polar": false, "nearest_neighbours_Å": {"Ni–Zn": 2.48, "Ni–Ni": 2.49, "Ni–Sb": 2.54}, "neighbours": {"Ni1": "4 Sb at 2.54 Å and 8 Ni at 2.61 Å [cuboctahedron]", "Ni2, Ni3 and Ni4": "8 Ni at 2.49 to 2.54 Å and 4 Zn at 2.49 to 2.54 Å [cuboctahedron]", "Ni5": "8 Ni (2 at 2.49, 4 at 2.54 and 2 at 2.61 Å), 2 Zn at 2.50 Å and 2 Sb at 2.61 Å [cuboctahedron]", "Ni6": "4 Zn (2 at 2.48 and 2 at 2.49 Å) and 8 Ni (2 at 2.49, 2 at 2.50 and 4 at 2.54 Å) [cuboctahedron]", "Zn1 and Zn2": "12 Ni at 2.48 to 2.54 Å [cuboctahedron]", "Sb": "12 Ni (4 at 2.54 and 8 at 2.61 Å) [cuboctahedron]"}, "shortest_distances_of_other_pairs_Å": {"Zn–Zn": 3.45, "Sb–Sb": 3.59, "Zn–Sb": 3.64}, "lowest_mixture_of_other_formulas": [{"formula": "Ni", "share_of_atoms": 0.5}, {"formula": "NiZn", "space_group": "P4/mmm", "share_of_atoms": 0.4, "formation_energy_eV_per_atom": -0.254, "structure_is_from": "the Materials Project"}, {"formula": "NiSb", "space_group": "P6_3/mmc", "share_of_atoms": 0.1, "formation_energy_eV_per_atom": -0.255, "structure_is_from": "the Materials Project"}], "energy_above_that_mixture_meV_per_atom": 23}, "notes_on_the_results": {"notes": ["The relaxed crystal is itself among the listed phases, one from Alexandria.", "The magnetic order is undecided, since the lowest states are too close to rank with confidence."]}, "run_times": {"relaxation_and_ground_state": ["The learned potential PET-OMat, first guess at the structure, which DFT may not use (20 atoms): 10 s on 4 vCPUs (AMD EPYC).", "r²SCAN single point, 31 runs: from 26 s (20 atoms, 50 k-points, spin-polarised) to 16 min (40 atoms, 128 k-points, spin-polarised, light settings) on 4 vCPUs, summing to 79 min.", "r²SCAN single point, 2 runs (spin-polarised): 61 s (20 atoms, 968 k-points) and 2.0 min (40 atoms, 484 k-points) on 16 vCPUs.", "r²SCAN relaxation (20 atoms, 256 k-points, spin-polarised, 5 steps): 2.0 min on 4 vCPUs (Intel Xeon 6975P-C).", "r²SCAN single point, with its SCF unconverged, 5 runs (40 atoms, 128 k-points, spin-polarised, light settings): 8.8 to 17 min each on 16 vCPUs, summing to 64 min.", "r²SCAN single point, 2 runs (40 atoms, 128 k-points, spin-polarised, light settings): 4.1 to 38 min each on 32 vCPUs.", "r²SCAN single point, 2 runs (40 atoms, 128 k-points, spin-polarised, light settings): 8.2 to 11 min each on 16 vCPUs.", "r²SCAN single point, 8 runs (40 atoms, 128 k-points, spin-polarised, light settings): 4.2 to 7.8 min each on one H100 GPU, summing to 44 min.", "r²SCAN single point with band energies (40 atoms, 484 k-points, bands at 90 k-points, spin-polarised): 11 s on one H100 GPU.", "r²SCAN single point with density of states (40 atoms, 64 k-points, 512-point k-mesh for the density of states, spin-polarised): 7 s on one H100 GPU.", "r²SCAN+SOC single point with density of states (40 atoms, 64 k-points, 512-point k-mesh for the density of states): 15 s on one H100 GPU.", "Together these used 51 vCPU-hours and 45 min of an H100."]}}